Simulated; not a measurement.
{"material": "amorphous SiO₂/largely crystalline HfO₂ with an oxide layer of 50% Nb and 50% Sc, at 10.9×10¹⁴ cations/cm²", "family": "thinner and thicker dipole layers between amorphous silica and largely crystalline hafnia", "design": {"dopant": "Nb", "codopant": "Sc", "share": 50, "cations": 12}, "added_cations_1e14_per_cm2": {"Nb": 5.44, "Sc": 5.44}, "method": "Learned potentials made this structure. NEP89 quenched the two films, and PET-MAD relaxed them, and then, with every mass set to 25 u, melted the middle of the stack at 5000 K, held it at 3200 K for 4.5 ps, cooled it to 1400 K in 9 ps and then to 100 K, and relaxed it. r²SCAN at 500 eV (PAW, Γ point, dipole correction) then relaxed it for up to 12 steps, towards 0.12 eV/Å. Atoms tagged 0 stayed where the potentials put them, and those tagged 2 moved as one body. The undoped stacks' and crystalline oxides' values were calculated beforehand in the DFT code, with the same PAW files. A threshold shift is the vacuum step of a blank, which is the same stack with a layer of HfO₂, less this stack's. The blank's layer has as many cations as this one. What HSE06 adds to the blank is taken from a blank with eight. No cell was tested for whether bonds still join the silica to the hafnia.", "check_against_measurements": "At this dose the method failed its check. With La, Al and Y, mean shifts from the blank were 0.37 V off, where predicting no shift gives 0.29, though the three came out in the measured order. From the stack with no layer, which wasn't the check's zero, they were 0.20 V off. The measured values were interpolated or scaled from other doses, and the other elements and quantities are unchecked at this one. No measured shift was compared for Nb. Measured with Sc alone, in other stacks: −0.05 V for a whole film of its oxide, with fixed charge taken out (Adachi et al., ECS Transactions 11(4), 157, 2007).", "limits": "There is no silicon channel, gate metal or fixed charge, and the layer was put at the interface by hand. The potentials have no explicit long-range electrostatics. PET-MAD's energies favour large dipoles more than r²SCAN's do, so it probably exaggerates differences between layers. The slab's free faces can set its gap. The melt's height is fixed by an assumed volume for each oxide, which the added thickness mostly repeats.", "note": "This is one small glass. Its step scatters from glass to glass by 0.6 to 1.2 V, depending on the layer, so only the mean of many is a prediction. A state's shares are as the DFT code divides it among the atoms, and another division would give other shares.", "zero_of_the_shifts": "The blank only adds HfO₂ to HfO₂, which should shift nothing, yet its vacuum step lies 0.41 ± 0.05 V from that of the stack with no layer, for an unknown cause. So the zero of these shifts is unsure by about that much, and those from the blank were mostly more negative than the measured ones. This layer's mean shift is negative from the blank and positive from the stack with no layer, so the calculation doesn't show which way it moves a threshold.", "threshold_shift_of_all_cells_V": {"mean": -0.199, "standard_error": 0.065, "cells": 128, "mean_from_the_stack_with_no_layer": 0.211}, "r2SCAN": {"vacuum_step_hafnia_less_silica_eV": -1.316, "slab_gap_eV": 3.098, "highest_filled_state_shares": {"O": 0.94, "Si": 0.0, "Hf": 0.05, "Sc": 0.0, "Nb": 0.0}, "lowest_empty_state_shares": {"O": 0.32, "Si": 0.0, "Hf": 0.03, "Sc": 0.09, "Nb": 0.56}, "threshold_shift_V": -1.475, "largest_force_left_eV_per_angstrom": 0.111, "dopants": {"Nb": {"effective_coordination_number": 4.72, "oxygen_bond_angstrom": 1.927, "share_of_its_oxygens_on_Si": 0.12, "share_of_its_oxygens_on_Hf": 0.4}, "Sc": {"effective_coordination_number": 5.11, "oxygen_bond_angstrom": 2.084, "share_of_its_oxygens_on_Si": 0.23, "share_of_its_oxygens_on_Hf": 0.42}}, "Si_O_Si_bridges": 44, "oxygens_on_one_Si": 8, "O_O_bonds": 0}, "structure_from_the_learned_potentials": {"cell_angstrom": [10.5, 10.5, 31.0], "elements": "O O O O O O Si O O O O Si O Si O O O O O O Si Si O O O Si O O Si Si O O Si O O O Si Si O O O Si O Si O Si O O O O O Si Si Si O O Si Si O Si O Si O Si O O O Si O O O Si O Hf Hf O O Hf O Hf Hf O O Hf O O Hf O O O O O Hf Hf Hf O O O O O O Hf O Hf O O O Hf O Hf O Hf Hf Hf O O Hf O O O O O O Hf O O O O O O O O Hf O O O Hf Hf O O Hf Hf O O O O O Sc Nb Nb O Nb O O O Sc O Sc O O Nb O O O Sc O O O O Sc Nb O O Sc O Nb O O O O", "tags": "011100101001001010101011100101000010110010110100011001110010010011011101122211221122222221111111222122221222111221111121211112221121122121222111111111111111111111111111111111111111", "positions_angstrom": [[5.513, 0.102, 5.792], [9.839, 0.561, 10.118], [10.307, 6.417, 12.341], [6.067, 7.069, 10.582], [1.048, 9.253, 6.555], [4.401, 6.578, 8.68], [4.378, 3.581, 9.952], [0.268, 1.223, 5.75], [4.157, 0.231, 12.209], [9.171, 1.807, 7.737], [7.974, 6.078, 5.622], [3.593, 1.734, 11.939], [6.774, 4.021, 6.601], [9.333, 6.546, 8.364], [6.62, 0.927, 12.841], [2.059, 8.61, 8.869], [9.447, 8.719, 11.199], [5.366, 3.629, 8.682], [9.267, 6.484, 9.966], [2.837, 3.448, 9.242], [5.015, 7.743, 9.587], [8.251, 4.642, 6.401], [4.645, 4.572, 11.208], [7.852, 6.923, 12.326], [6.44, 3.193, 14.308], [6.03, 10.327, 8.806], [4.247, 4.987, 6.638], [6.285, 0.074, 10.371], [10.263, 1.562, 8.889], [2.33, 8.482, 10.443], [8.074, 7.434, 7.809], [4.642, 2.486, 6.383], [9.298, 1.867, 6.116], [9.106, 3.44, 5.679], [10.142, 0.131, 12.78], [2.879, 0.58, 6.291], [5.758, 10.432, 11.908], [1.302, 5.922, 12.006], [4.71, 0.629, 8.265], [7.489, 8.835, 5.696], [2.084, 2.017, 11.373], [4.408, 0.924, 6.675], [1.978, 7.045, 11.067], [2.203, 5.768, 15.029], [7.22, 0.104, 7.752], [4.966, 6.821, 14.755], [5.75, 8.758, 8.568], [9.016, 5.047, 7.79], [2.831, 7.26, 6.735], [5.38, 5.296, 15.144], [1.439, 9.632, 11.154], [1.318, 0.357, 6.671], [1.547, 7.996, 7.461], [1.636, 3.234, 10.338], [2.004, 5.707, 13.42], [1.339, 4.539, 11.212], [7.268, 7.373, 6.376], [4.265, 6.544, 7.058], [6.104, 8.952, 12.434], [5.257, 3.793, 7.07], [1.049, 0.831, 8.208], [6.324, 7.406, 12.128], [5.643, 7.14, 6.416], [7.098, 10.354, 6.14], [4.595, 2.161, 10.741], [3.951, 8.569, 10.516], [0.276, 7.023, 7.744], [10.358, 10.052, 11.279], [5.666, 8.155, 15.196], [0.254, 2.928, 9.576], [8.124, 0.929, 5.478], [9.196, 7.145, 11.443], [7.524, 7.484, 19.541], [0.461, 1.954, 25.091], [0.462, 7.209, 25.089], [5.714, 3.107, 25.512], [2.239, 10.004, 21.797], [3.146, 2.232, 15.329], [9.215, 8.359, 25.514], [9.212, 9.794, 23.985], [0.592, 0.886, 21.478], [2.198, 7.38, 21.57], [2.206, 8.357, 25.515], [7.461, 7.21, 25.094], [7.461, 0.705, 23.504], [3.961, 0.705, 23.502], [2.212, 4.543, 23.992], [5.712, 8.358, 25.522], [9.212, 5.916, 25.463], [7.612, 4.953, 19.913], [5.814, 4.842, 21.857], [3.937, 7.642, 19.79], [7.447, 6.31, 21.472], [2.22, 8.743, 20.041], [7.457, 0.931, 21.376], [9.164, 7.36, 21.534], [7.465, 3.431, 23.698], [3.962, 5.956, 23.507], [0.465, 5.948, 23.51], [5.596, 4.539, 18.281], [0.463, 3.422, 23.7], [3.961, 7.207, 25.094], [5.709, 0.667, 25.459], [2.21, 9.792, 23.984], [3.923, 4.592, 20.15], [0.462, 8.672, 23.691], [2.214, 5.915, 25.464], [5.713, 4.548, 23.988], [7.088, 6.845, 16.883], [5.629, 8.886, 20.001], [5.744, 7.369, 21.472], [5.711, 9.795, 23.99], [9.215, 4.545, 23.991], [5.846, 3.593, 20.232], [5.664, 2.096, 21.664], [9.247, 4.791, 21.89], [3.918, 1.057, 21.271], [1.474, 1.306, 14.55], [2.21, 3.104, 25.52], [7.464, 2.398, 19.917], [3.962, 3.43, 23.703], [0.459, 7.69, 19.864], [2.141, 4.954, 21.928], [3.85, 6.19, 21.409], [9.895, 2.48, 18.568], [9.21, 0.664, 25.458], [3.962, 8.678, 23.705], [0.461, 0.698, 23.506], [3.84, 10.227, 19.681], [7.189, 2.098, 16.587], [7.46, 5.957, 23.51], [2.666, 5.604, 17.928], [9.229, 8.834, 20.068], [9.212, 3.106, 25.517], [5.71, 5.916, 25.462], [0.148, 4.9, 19.69], [7.462, 1.961, 25.087], [0.503, 6.12, 21.356], [7.461, 8.679, 23.703], [2.21, 0.662, 25.456], [3.961, 1.957, 25.088], [9.188, 3.551, 20.208], [9.28, 10.031, 21.799], [9.298, 8.878, 17.857], [3.8, 2.642, 13.319], [2.751, 0.926, 16.957], [5.702, 9.607, 17.967], [6.867, 8.868, 16.543], [10.343, 0.479, 14.64], [3.593, 4.106, 18.322], [5.309, 6.555, 13.1], [9.143, 2.53, 16.74], [9.786, 6.406, 17.692], [9.409, 2.042, 21.483], [10.31, 0.918, 16.683], [5.181, 4.284, 13.171], [1.689, 8.803, 17.829], [0.778, 4.86, 17.643], [7.653, 10.213, 15.302], [4.498, 2.188, 19.379], [0.27, 8.143, 16.933], [0.547, 10.378, 19.711], [10.306, 3.79, 16.187], [5.615, 10.073, 21.709], [4.543, 0.815, 17.824], [1.949, 3.124, 18.193], [9.014, 1.849, 14.756], [4.969, 0.956, 15.332], [2.149, 2.0, 21.069], [1.131, 1.207, 18.154], [6.715, 1.248, 14.73], [1.019, 6.391, 15.965], [4.411, 2.934, 16.814], [6.207, 3.937, 16.413], [7.486, 10.019, 19.969], [8.028, 6.034, 18.151], [3.398, 6.873, 15.117], [8.086, 4.287, 17.385], [2.53, 4.208, 15.431], [0.094, 9.14, 15.331]]}, "structure_after_r2SCAN": {"cell_angstrom": [10.5, 10.5, 31.0], "elements": "O O O O O O Si O O O O Si O Si O O O O O O Si Si O O O Si O O Si Si O O Si O O O Si Si O O O Si O Si O Si O O O O O Si Si Si O O Si Si O Si O Si O Si O O O Si O O O Si O Hf Hf O O Hf O Hf Hf O O Hf O O Hf O O O O O Hf Hf Hf O O O O O O Hf O Hf O O O Hf O Hf O Hf Hf Hf O O Hf O O O O O O Hf O O O O O O O O Hf O O O Hf Hf O O Hf Hf O O O O O Sc Nb Nb O Nb O O O Sc O Sc O O Nb O O O Sc O O O O Sc Nb O O Sc O Nb O O O O", "tags": "011100101001001010101011100101000010110010110100011001110010010011011101122211221122222221111111222122221222111221111121211112221121122121222111111111111111111111111111111111111111", "positions_angstrom": [[5.513, 0.102, 5.792], [9.839, 0.556, 10.108], [10.326, 6.42, 12.363], [6.142, 7.119, 10.53], [1.048, 9.253, 6.555], [4.401, 6.578, 8.68], [4.37, 3.617, 9.931], [0.268, 1.223, 5.75], [4.248, 0.308, 12.232], [9.171, 1.807, 7.737], [7.974, 6.078, 5.622], [3.668, 1.804, 11.943], [6.774, 4.021, 6.601], [9.333, 6.546, 8.364], [6.721, 1.087, 12.749], [2.059, 8.61, 8.869], [9.52, 8.754, 11.26], [5.366, 3.629, 8.682], [9.294, 6.528, 9.97], [2.837, 3.448, 9.242], [5.022, 7.745, 9.579], [8.251, 4.642, 6.401], [4.631, 4.655, 11.148], [7.89, 6.974, 12.315], [6.634, 3.434, 14.125], [6.03, 10.327, 8.806], [4.247, 4.987, 6.638], [6.323, 0.142, 10.34], [10.263, 1.562, 8.889], [2.351, 8.51, 10.438], [8.074, 7.434, 7.809], [4.642, 2.486, 6.383], [9.298, 1.867, 6.116], [9.106, 3.44, 5.679], [10.264, 0.261, 12.761], [2.879, 0.58, 6.291], [5.846, 10.544, 11.888], [1.312, 5.938, 11.978], [4.71, 0.629, 8.265], [7.489, 8.835, 5.696], [2.144, 2.083, 11.418], [4.408, 0.924, 6.675], [1.967, 7.082, 11.059], [2.323, 5.87, 14.939], [7.22, 0.104, 7.752], [5.01, 7.002, 14.618], [5.75, 8.758, 8.568], [9.016, 5.047, 7.79], [2.831, 7.26, 6.735], [5.496, 5.52, 15.046], [1.494, 9.689, 11.136], [1.318, 0.357, 6.671], [1.547, 7.996, 7.461], [1.645, 3.245, 10.344], [2.065, 5.68, 13.356], [1.319, 4.581, 11.151], [7.268, 7.373, 6.376], [4.265, 6.544, 7.058], [6.243, 9.065, 12.375], [5.257, 3.793, 7.07], [1.049, 0.831, 8.208], [6.398, 7.517, 12.057], [5.643, 7.14, 6.416], [7.098, 10.354, 6.14], [4.638, 2.217, 10.724], [3.974, 8.572, 10.522], [0.276, 7.023, 7.744], [10.414, 10.101, 11.289], [5.657, 8.369, 15.027], [0.266, 2.911, 9.593], [8.124, 0.929, 5.478], [9.248, 7.181, 11.453], [7.872, 7.832, 19.396], [0.921, 2.348, 24.96], [0.922, 7.603, 24.958], [6.174, 3.501, 25.382], [2.692, 10.374, 21.671], [3.409, 2.411, 15.284], [9.675, 8.752, 25.383], [9.672, 10.188, 23.854], [1.07, 1.246, 21.357], [2.686, 7.76, 21.445], [2.666, 8.75, 25.384], [7.921, 7.604, 24.963], [7.921, 1.099, 23.374], [4.421, 1.098, 23.372], [2.672, 4.937, 23.862], [6.172, 8.752, 25.391], [9.672, 6.31, 25.332], [8.038, 5.299, 19.723], [6.274, 5.204, 21.706], [4.407, 7.982, 19.648], [7.878, 6.662, 21.32], [2.694, 9.088, 19.895], [7.911, 1.292, 21.239], [9.574, 7.726, 21.399], [7.925, 3.825, 23.567], [4.422, 6.35, 23.376], [0.925, 6.341, 23.379], [5.967, 4.89, 18.09], [0.923, 3.816, 23.569], [4.421, 7.601, 24.963], [6.169, 1.061, 25.328], [2.67, 10.186, 23.853], [4.371, 4.964, 20.006], [0.921, 9.065, 23.56], [2.674, 6.308, 25.333], [6.173, 4.941, 23.857], [7.48, 7.337, 16.663], [6.099, 9.23, 19.873], [6.189, 7.75, 21.38], [6.171, 10.189, 23.859], [9.675, 4.939, 23.861], [6.28, 3.939, 20.085], [6.115, 2.475, 21.53], [9.652, 5.181, 21.762], [4.369, 1.421, 21.152], [1.712, 1.487, 14.479], [2.67, 3.498, 25.39], [7.923, 2.76, 19.795], [4.422, 3.824, 23.572], [0.916, 8.058, 19.807], [2.612, 5.34, 21.801], [4.315, 6.561, 21.278], [10.291, 3.059, 18.329], [9.67, 1.058, 25.327], [4.422, 9.072, 23.574], [0.921, 1.091, 23.375], [4.274, 10.58, 19.569], [7.468, 2.398, 16.442], [7.92, 6.351, 23.379], [2.965, 5.854, 17.806], [9.668, 9.181, 19.954], [9.672, 3.5, 25.387], [6.17, 6.31, 25.331], [0.663, 5.222, 19.649], [7.922, 2.355, 24.956], [0.975, 6.504, 21.243], [7.921, 9.072, 23.572], [2.67, 1.056, 25.325], [4.42, 2.351, 24.958], [9.635, 3.944, 20.114], [9.739, 10.412, 21.669], [9.865, 9.204, 17.835], [3.973, 2.751, 13.275], [3.044, 1.152, 16.887], [6.074, 9.947, 17.846], [6.908, 9.202, 16.22], [10.576, 0.684, 14.594], [3.962, 4.413, 18.216], [5.32, 6.706, 12.977], [9.417, 2.917, 16.525], [10.076, 6.669, 17.732], [9.895, 2.413, 21.324], [10.514, 1.24, 16.589], [5.268, 4.447, 13.064], [2.164, 8.957, 17.711], [1.071, 5.008, 17.597], [7.982, 10.445, 15.084], [4.925, 2.539, 19.257], [0.691, 8.36, 16.868], [0.993, 10.759, 19.568], [10.607, 4.1, 15.915], [6.086, 10.451, 21.573], [4.898, 1.124, 17.726], [2.341, 3.38, 18.098], [9.245, 2.127, 14.618], [5.339, 1.139, 15.328], [2.616, 2.381, 20.99], [1.402, 1.542, 18.003], [7.038, 1.519, 14.594], [1.2, 6.525, 15.92], [4.712, 3.188, 16.708], [6.472, 4.203, 16.232], [7.942, 10.387, 19.831], [8.279, 6.381, 17.946], [3.446, 7.043, 14.935], [8.356, 4.681, 17.037], [2.765, 4.357, 15.387], [0.458, 9.399, 15.287]]}, "run_times": ["melt and quench of 2 cells with the learned potential PET-MAD, 64 runs (180 atoms): 2,268 to 5,567 s each on 4 vCPUs (AMD EPYC, Intel Xeon).", "r²SCAN relaxation, 128 runs (180 atoms): 93 to 1,139 s each on 16 vCPUs (AMD EPYC, Intel Xeon).", "HSE06 single point, 4 runs (180 atoms): 490 to 1,133 s each on 16 vCPUs (AMD EPYC, Intel Xeon)."]}